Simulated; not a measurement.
{"material": "amorphous Sc₅₀Y₅₀ oxide", "nominal_atomic_percent": {"O": 60.0, "Sc": 20.0, "Y": 20.0}, "how_its_cells_were_made": "The learned potential PET-MAD-S 1.6 cooled 6 melts of about 100 atoms (starting temperature 3700 to 4300 K) at 81 to 280 K/ps, with its pressure corrected to DFT's, to 45% of their starting temperature, and then to 300 K in a few ps. VASP, in r²SCAN+rVV10 without spin, then relaxed each glass's atoms and volume at 0 K. Springs kept the hot anions from pairing. So fast a quench leaves more disorder than a real glass has, and the composition may really crystallise or unmix.", "remarks": ["Some of these results are doubtful; see the notes after them."], "cell": "Number 1 of 5. One cell's values scatter about the glass's.", "atoms_in_the_cell": {"O": 60, "Sc": 20, "Y": 20}, "structure": {"method": "A learned potential's quench, last relaxed in r²SCAN+rVV10 by our DFT code.", "cubic_cell_side_angstrom": 11.098, "positions_angstrom": {"O": [[2.35, 0.87, 8.66], [8.01, 8.2, 1.36], [1.99, 0.53, 5.91], [1.46, 2.64, 4.34], [7.74, 10.2, 8.95], [3.13, 6.25, 3.27], [2.08, 8.09, 5.05], [8.11, 10.84, 0.55], [10.58, 1.58, 10.11], [4.98, 2.07, 10.39], [9.99, 2.72, 4.85], [4.61, 0.44, 5.82], [4.03, 5.82, 6.28], [7.72, 7.49, 9.56], [11.07, 7.55, 2.34], [10.64, 4.4, 10.08], [10.44, 10.11, 9.26], [8.49, 2.71, 0.35], [1.97, 6.78, 0.49], [4.64, 8.49, 6.75], [7.38, 2.49, 5.7], [2.42, 4.09, 1.73], [10.98, 10.62, 3.67], [9.88, 5.61, 7.1], [7.27, 7.81, 6.8], [7.58, 1.7, 8.97], [4.53, 7.63, 9.74], [1.86, 9.35, 10.22], [10.35, 7.7, 10.54], [7.48, 5.48, 1.27], [2.39, 9.37, 1.88], [10.38, 0.39, 6.23], [4.8, 2.79, 7.49], [7.77, 10.85, 6.26], [5.19, 11.07, 0.97], [10.01, 2.88, 7.58], [2.01, 9.31, 7.46], [1.77, 6.5, 8.25], [0.67, 5.29, 4.18], [4.93, 5.26, 0.21], [5.07, 8.25, 1.67], [10.6, 8.36, 6.66], [5.9, 5.48, 4.14], [7.99, 4.81, 9.59], [8.98, 5.22, 4.42], [2.11, 1.14, 0.4], [5.06, 10.87, 8.63], [10.94, 10.36, 0.92], [5.46, 2.88, 1.82], [3.13, 0.72, 2.89], [7.07, 5.19, 6.73], [8.9, 8.03, 4.26], [1.72, 3.52, 6.82], [6.0, 8.18, 4.27], [6.22, 9.34, 10.72], [2.32, 3.89, 9.68], [10.85, 4.72, 1.64], [10.98, 1.91, 1.98], [7.84, 10.42, 3.41], [4.07, 3.36, 4.35]], "Sc": [[8.15, 6.22, 8.02], [3.35, 10.78, 7.3], [1.25, 0.22, 2.23], [9.59, 1.12, 0.7], [7.5, 9.15, 5.18], [9.1, 3.1, 9.48], [4.08, 1.58, 1.23], [1.35, 5.92, 2.26], [5.73, 6.87, 5.82], [0.88, 8.47, 0.72], [0.53, 2.04, 6.07], [11.01, 3.51, 3.35], [6.64, 9.79, 1.72], [8.84, 3.97, 6.03], [3.29, 1.49, 4.65], [1.04, 0.11, 10.03], [6.45, 0.31, 10.24], [3.56, 2.43, 8.98], [2.91, 7.57, 6.81], [8.71, 9.14, 10.39]], "Y": [[3.18, 5.92, 10.1], [9.28, 0.37, 8.08], [0.71, 9.85, 5.61], [3.65, 8.31, 3.42], [2.49, 4.64, 5.11], [0.97, 3.23, 0.33], [6.51, 3.64, 0.05], [5.62, 3.88, 5.78], [9.66, 9.26, 2.56], [0.57, 4.6, 8.21], [10.42, 6.74, 5.16], [6.26, 7.07, 0.14], [8.81, 0.89, 4.72], [4.48, 4.69, 2.45], [9.49, 5.77, 0.25], [0.4, 8.29, 8.63], [3.9, 9.37, 0.09], [6.06, 8.82, 8.47], [7.61, 6.41, 3.25], [6.22, 1.09, 7.15]]}}, "density": {"method": "The volume that VASP's r²SCAN+rVV10 gave after the learned potential's quench.", "known_error": "It was 4% from the measured density (root mean square) in 45 oxide glasses and dense films.", "g_per_cm3": 4.42}, "thermal_conductivity": {"method": "Calculated by the harmonic theory of Allen and Feldman, in r²SCAN+rVV10 without spin, by our plane-wave PAW DFT code. That relaxed the cell's atoms again at its volume, to 0.003 eV/Å, and found its force constants by perturbation theory, at 500 eV and Γ. They were interpolated to 4×4×4 wavevectors, with the long-ranged forces of the Born charges. A mode's diffusivity sums its couplings to the others by the heat flux, and we gave that sum's delta function a Gaussian's standard deviation of 1.1 meV, which is four spacings of the lower half of the modes. The modes have Bose–Einstein statistics, and the structure is frozen at every temperature. Anharmonicity, the long free paths of sound waves, any electrons' heat and a film's interfaces are left out.", "known_error": "It usually reads low, and it failed its check on films. For about 55 bulk oxide glasses at room temperature, it gave a median 0.8 of the measured value, and 0.65 to 1.1 for eight in ten. About a quarter of those were measured as diffusivities, which we multiplied by our own heat capacities. For 19 oxide and nitride films the median was 0.8 too, but that range was 0.5 to 1.6, and it predicted the changes between one laboratory's films no better than assuming none. In–Zn and In–Ga–Zn oxides read 0.45 to 0.75, and no oxide of Hf or Zr could be checked. Other temperatures are nearly unchecked, and the cold values can be much lower still, as Si₃N₄'s was at 100 K.", "at_300_k_w_per_m_k": 0.985, "along_x_y_and_z_at_300_k_w_per_m_k": [1.05, 1.01, 0.891], "by_temperature_w_per_m_k": {"100 K": 0.491, "150 K": 0.692, "200 K": 0.83, "250 K": 0.923, "300 K": 0.985, "400 K": 1.06, "500 K": 1.1, "600 K": 1.12}}, "dielectric_response": {"method": "Perturbation theory in r²SCAN+rVV10 by our DFT code, on a shifted 2×2×2 mesh, with the ions' part from the harmonic modes at Γ. One soft mode can dominate that part in a cell.", "known_error": "These weren't themselves checked against measurements. In 356 oxide cells both constants were a median 2% above those of a method in VASP, whose static constant erred by about 25% against measured oxides. That one was 1.6 to 1.8 times too high for five of nine films with much La or Zr, and only 0.4 to 0.6 of the four highest measured constants, those of Nb₂O₅, SrTa₂O₆, LaLuO₃ and a bismuth borate.", "electronic_dielectric_constant": 4.01, "static_dielectric_constant": 19.0, "mean_born_charges_e": {"O": -2.44, "Sc": 3.58, "Y": 3.73}}, "notes_on_the_results": {"remarks": ["2 of the 6 melts showed Bragg peaks at first, and ended amorphous only when cooled again, faster.", "1 of the 6 melts ended with crystallites or stacked layers, and is left out."]}, "run_times": ["r²SCAN+rVV10 relaxation, perturbation theory with a field and Allen–Feldman sums in our DFT code (100 atoms): 635 s on 16 vCPUs (AMD EPYC)."]}